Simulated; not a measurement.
{"formula": "Ba8Rh3Ag2", "space_group": "C2/m", "property": "orbital make-up of the electronic states", "method": {"name": "r²SCAN, with Löwdin's projections of the states", "program": "our DFT code", "known_error": "In our tests on 61 crystals, our DFT code and VASP agreed within 0.05 eV on a centre and 1 point on a share nine times in ten, but another choice of orbitals often changes a share by 10 to 60% of itself, and typically moves a centre by 0.1 eV, or by 0.3 for an early metal's d and 0.7 for a metal's p."}, "notes": ["Our DFT code projects the states on free atoms' orbitals, made orthogonal by Löwdin's method, and our own script averages over energy, so counts and shares are approximate.", "A shell's centre is the mean energy of the middle 80% of its filled states, over all its element's atoms, and its marks are the means around their 10% and 90% points. Its count includes its share of the bonds, so a formally empty shell has one too.", "Energies are from the Fermi level, and states are counted down to −12 eV, or −17 for Ba 5p. A shell may have gaps between its marks, so its centre is a mean and needn't be a level. Weight in a distant band can pull a mark far out, and the centre too.", "Densities of states are of both spins, and are converged to about 5%, except beside narrow peaks and in dips. Those at the Fermi level are averaged over about 0.1 eV, so beside a steep edge they take in its tail.", "The rest of the states lies in shells that aren't named, such as most elements' outer s, or in no orbital, as between the atoms. Most metals' empty p shells aren't projected on, so their neighbours' counts and shares take in part of that weight.", "The empty d shell of Ba is projected on for the shares, and not for the counts.", "The d shell of Ba is wide enough to take in part of the neighbours' states, so its weight at the Fermi level can be too high.", "These states are calculated without spin–orbit coupling, which would split Ba 5p.", "The remaining notes are on the crystal's structure and ground state.", "r²SCAN can give a metal moments that are too large, or that the real one lacks, and can choose the wrong order."], "caution": "The crystal's structure or ground state is in some doubt; see the notes after the results.", "structure": {"cell": {"a": 15.309, "b": 9.145, "c": 7.772, "beta": 90.92}, "sites": [["Ba", "4i", 0.1076, 0, 0.3319], ["Ba", "4i", 0.3884, 0, 0.6396], ["Ba", "8j", 0.1105, 0.2392, 0.8301], ["Rh", "2a", 0, 0, 0], ["Rh", "4h", 0, 0.261, 0.5], ["Ag", "4i", 0.255, 0, 0.9999]], "relaxed_in": "r²SCAN", "starting_structure": "a calculated one from the Alexandria database"}, "values": {"filled_shells": {"Ba 5p": {"electrons_per_atom": 6.0, "centre_eV": -13.9, "lower_mark_eV": -14.1, "upper_mark_eV": -13.6}, "Rh 4d": {"electrons_per_atom": 9.1, "centre_eV": -1.53, "lower_mark_eV": -1.9, "upper_mark_eV": -1.2}, "Ag 4d": {"electrons_per_atom": 9.9, "centre_eV": -4.88, "lower_mark_eV": -4.9, "upper_mark_eV": -4.8}}, "states_at_the_fermi_level_per_eV_per_atom": 0.55, "mean_states_per_eV_per_atom_in_ranges_from_the_fermi_level": {"−1.5 to 0 eV": 1.23, "−0.3 to 0 eV": 0.67, "0 to 0.3 eV": 0.45, "0 to 1.5 eV": 0.87}, "shares_at_the_fermi_level_percent": {"Ba 5d": 59, "Rh 4d": 5, "the rest": 35}, "states_at_the_fermi_level_per_eV_per_atom_of_its_element": {"Ba 5d": 0.52, "Rh 4d": 0.13, "Ag 4d": 0.009}}, "ground_state": {"method": "r²SCAN", "program": "our DFT code", "energy_above_hull_meV_per_atom": 46, "magnetic_order": "ferromagnetic", "kind_of_order_is_decided_in_this_method": false}, "notes_on_the_results": {"notes": ["Within 1.5 eV of the Fermi level the density of states, per eV and atom and averaged over about 0.1 eV, is highest (4.43) at −1.45 eV. It stays above half of that from −1.73 to −1.23 eV, which reaches beyond those 1.5 eV. Within 1.5 eV of the Fermi level it is lowest (0.18) at −0.70 eV.", "The remaining notes are on the crystal's structure and ground state.", "The magnetic order is undecided, since no order with opposed spins was tried."]}, "run_times": {"this_property": ["Our DFT code, r²SCAN single point with density of states, 2 runs (13 atoms, 5×5×5 k-mesh, 9×9×9 k-mesh for the density of states, spin-polarised): 3.4 to 3.9 min each on 16 vCPUs (AMD EPYC).", "Of these, the runs added for the analysis of the shells (methods run: r²SCAN) used 62 vCPU-minutes.", "Of these, the runs added for the analysis of the Fermi level (methods run: r²SCAN) used 54 vCPU-minutes.", "A calculation may also rest on runs that weren't added for it."]}}